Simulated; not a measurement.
{"formula": "SrCaMgAg", "space_group": "F-43m", "property": "Bader charges", "method": {"name": "r²SCAN, with Bader's analysis of the density", "program": "our DFT code", "known_error": "In our tests on over 100 crystals, our DFT code's and VASP's mean charges of an element differed by 0.01 e in the median, and by about 0.3 e at most, in perchlorates, where our DFT code's match a calculation with all the electrons."}, "notes": ["A Bader charge is not an oxidation state: in a salt it's usually smaller, and in an alloy it also counts how the atoms share the space.", "Our own script averages the atoms' charges, and gives any maximum of the density on a bond between two like atoms of a non-metal or metalloid to those atoms.", "Electrons between the atoms, as in an electride, count as an atom's unless the density has a maximum there."], "structure": {"cell": {"a": 7.871}, "sites": [["Sr", "4a", 0, 0, 0], ["Ca", "4b", 0.5, 0.5, 0.5], ["Mg", "4c", 0.25, 0.25, 0.25], ["Ag", "4d", 0.75, 0.75, 0.75]], "relaxed_in": "r²SCAN", "starting_structure": "a calculated one from the Alexandria database"}, "values": {"mean_charges_e": {"Sr": 1.2, "Ca": 1.25, "Mg": -0.79, "Ag": -1.65}, "mean_basin_volumes_Å3": {"Sr": 22.6, "Ca": 17.9, "Mg": 37.6, "Ag": 43.8}}, "ground_state": {"method": "r²SCAN", "program": "our DFT code", "energy_above_hull_meV_per_atom": 118, "magnetic_order": "none"}, "run_times": {"this_property": ["Our DFT code, r²SCAN single point with Bader charges (4 atoms, 12×12×12 k-mesh): 15 s on 4 vCPUs (Intel Xeon)."]}}